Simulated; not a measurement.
{"step": "COOH* → CO2* + H*", "face": "Ru(0001)", "about": "Part of a network of reactions for the thermal atomic layer deposition of Ru on itself. The slab was cut from the crystal at rev-vdW-DF2's lattice (a = 2.711, c = 4.276 Å), and is 6.4 Å thick, with its lowest 50% of atoms held. In rev-vdW-DF2's tests of this slab with Cl, CO and an adatom, a finer k-mesh than the energies' moved an energy of adsorption by up to 0.01 eV (0.5%), a wider cell (where the site was the same) by 0.01 eV (0.6%), and more held layers by 0.07 eV (3.3%), where the percentages are of those energies' mean size.", "method": "Plane-wave PAW DFT in our DFT code. rev-vdW-DF2 made the structures and vibrations, from starts that learned potentials proposed, and r²SCAN+rVV10, optB88-vdW and RPBE are single points on those structures. optB88-vdW is close kin to rev-vdW-DF2, so their agreement shows little, and RPBE has no dispersion, so it binds large fragments too weakly. A star marks what is adsorbed. Each fragment is alone in its cell on a clean face, where a film that grows is crowded and rough. Energies are electronic, with no zero-point energy unless they say so. The slab is Ru64, with its lowest 32 atoms held, in a cell of 1.02 nm² by 22.5 Å, with a dipole correction. Its k-mesh is 2×2 shifted for structures and 3×3 shifted for energies, which are extrapolated from a Gaussian smearing of 0.2 eV. Each energy had a search for lower electronic states. rev-vdW-DF2's also tested for a magnet, and the other methods have spin only where it found one. Wavenumbers are with the slab held still, so by the reduced mass the stretch of a bond to one of its atoms is too low, by up to about half where that atom is much the lighter. Reactants and products are each at their lowest found, and apart, from runs that aren't among those timed here. Atoms count as bonded within 1.22 times the sum of their covalent radii plus 0.1 Å, and hollows of different stacking aren't told apart.", "search": "The learned potential PET-MAD began 18 scans and 40 guesses with the bonds half made, and refined the lowest, which it also tried at 24 other places. DFT tried 3 of the lowest paths, and a lower one may exist. Moves between sites and conformers are taken to be faster than the step. One calculator jumped between all these structures, which is the likely cause of any warning on its trajectory's energy.", "known_errors": ["Against 15 barriers of small molecules on Ru, Rh, Ir and NiAl, derived from measurements (three are those of functionals that match molecular beams, one of them RPBE), the mean absolute error was 0.41 eV (46% of the mean size) in rev-vdW-DF2, 0.50 (55%) in r²SCAN+rVV10, 0.35 (39%) in optB88-vdW and 0.16 (18%) in RPBE. On average rev-vdW-DF2 put the 7 from the gas 0.56 eV (77%) too low, the 5 splittings on the surface 0.29 eV (31%) too low and the 3 recombinations 0.28 eV (22%) too high. In rev-vdW-DF2, 29 differences between them of over 0.2 eV (0.87 on average) were 58% off, and 86% had the right sign. So rev-vdW-DF2 missed our pass mark (0.2 eV and 25%, with differences under 50% off and 85% right in sign). RPBE met it. Trends between faces are barely tested. No measured case had a halogen, a precursor or a large ligand, or was on Mo or a silicide.", "A random 162 steps were searched again on PET-MAD alone, about three times as hard and from another seed. In rev-vdW-DF2 its top was over 0.1 eV lower (about 14% of a typical barrier) in 24, and that much higher in 11. Only 10 of the lower ones were converged saddles that lead to the products, and those were at most 0.5 eV lower.", "As a test of the program alone, VASP made r²SCAN+rVV10 single points on the same structures for 1099 steps of smaller fragments without spin. Its barriers differed from our DFT code's by a mean 0.004 eV (0.6% of their mean size), and by at most 0.03."], "outcome": "The top is a saddle that was converged on DFT's forces, with a negative curvature along its mode. DFT relaxations from its two sides gave the structures before and after it. Those could stop at 0.05 eV/Å, so either may be a shelf and no true minimum.", "top_above_the_reactants_eV": {"rev-vdW-DF2": 0.95, "r²SCAN+rVV10": 0.98, "optB88-vdW": 1.03, "RPBE": 1.15, "range": "0.20 eV, 19% of their mean size (0.08 eV without RPBE)"}, "reaction_energy_eV": {"rev-vdW-DF2": -0.15, "r²SCAN+rVV10": -0.25, "optB88-vdW": -0.09, "RPBE": 0.04, "range": "0.29 eV, 219% of their mean size (0.16 eV without RPBE)", "signs": "differ, but only by RPBE's"}, "rates": {"about": "By transition-state theory, at kT/h over the highest in free energy of the top and the two sides, with no tunnelling, diffusion or count of equivalent paths. Where two fragments meet, a constant is per site, and is to be multiplied by both coverages. The adsorbate's atoms vibrate harmonically on a rigid slab, with imaginary modes and those under 50 cm⁻¹ raised to that, which understates the entropy of what is loosely bound.", "°C": [200, 300, 400], "forward": {"rev-vdW-DF2_zero_point_change_to_the_top_eV": -0.24, "rev-vdW-DF2_prefactor_over_the_top_at_300_°C_per_s": "3.4e+12", "log10_rate_constant_per_s": {"rev-vdW-DF2": [4.8, 6.2, 7.2], "r²SCAN+rVV10": [4.5, 6.0, 7.0], "optB88-vdW": [4.0, 5.6, 6.7], "RPBE": [2.8, 4.5, 5.8], "range": [2.0, 1.7, 1.4], "range_without_RPBE": [0.8, 0.6, 0.5]}}, "backward": {"rev-vdW-DF2_zero_point_change_to_the_top_eV": -0.07, "rev-vdW-DF2_prefactor_over_the_top_at_300_°C_per_s": "1.1e+13", "log10_rate_constant_per_s": {"rev-vdW-DF2": [1.9, 3.9, 5.3], "r²SCAN+rVV10": [0.6, 2.8, 4.4], "optB88-vdW": [1.8, 3.8, 5.2], "RPBE": [1.9, 3.9, 5.3], "range": [1.3, 1.1, 0.9], "range_without_RPBE": [1.3, 1.1, 0.9]}}}, "in_rev-vdW-DF2": {"apart": {"COOH*": "O to 1 Ru; C to 1 Ru", "H*": "H to 3 Ru", "CO2*": "O to 1 Ru (×2); C to 3 Ru"}, "along_the_path": {"before": {"eV_against_the_top_on_the_structures_mesh": -0.96, "parting_O3–H4_Å": 0.98, "bonded": "O to 1 Ru; C to 1 Ru"}, "top": {"eV_against_the_top_on_the_structures_mesh": 0.0, "parting_O3–H4_Å": 1.4, "bonded": "O to 1 Ru (×2); C to 3 Ru; H to 1 Ru"}, "after": {"eV_against_the_top_on_the_structures_mesh": -1.09, "parting_O3–H4_Å": 3.31, "bonded": "O to 1 Ru (×2); C to 3 Ru; H to 3 Ru"}}, "at_the_top": {"bonds_to_the_slab_Å": {"O1–Ru(s)": [2.12], "C2–Ru(s)": [2.08, 2.4, 2.42], "O3–Ru(s)": [2.31], "H4–Ru(s)": [1.89]}, "own_bonds_Å": {"O1–C2": 1.29, "C2–O3": 1.33}, "bader_charge_e": -0.74, "bader_charges_e": {"O1": -1.04, "C2": 1.12, "O3": -0.98, "H4": 0.16}, "work_function_eV": {"clean": 5.3, "with_it": 5.64}, "d_band_centre_of_the_bonded_atoms_when_clean_eV": -1.46, "largest_move_of_a_slab_atom_Å": 0.07, "wavenumbers_cm-1": "1252i 116 160 197 310 329 452 529 692 921 1116 1289", "structure_Å": "O1 0.00 0.00 2.06; C2 -0.07 -1.22 1.67; O3 -0.99 -2.01 2.22; H4 -0.97 -3.16 1.42; Ru(s) -0.25 0.54 0.02; Ru(s) -1.68 -1.87 0.01; Ru(s) 1.10 -1.86 0.07; Ru(s) -0.26 -4.22 0.03"}}, "run_times": ["a search for a fragment's poses with the learned potential PET-MAD (68 atoms): 152 s on 16 vCPUs (AMD EPYC).", "a search for a step's saddles with the learned potential PET-MAD (68 atoms): 830 s on 16 vCPUs (AMD EPYC).", "rev-vdW-DF2 search for a saddle and its ends in our DFT code, with the learned potential PET-MAD choosing the steps (68 atoms): 624 s on 16 vCPUs (AMD EPYC).", "rev-vdW-DF2 relaxation of a slab in our DFT code (64 atoms): 29 s on 16 vCPUs (AMD EPYC).", "rev-vdW-DF2 single point on a slab in our DFT code, with a search for lower electronic states, 3 runs (64 to 68 atoms): 16 to 310 s each on 16 vCPUs (AMD EPYC).", "r²SCAN+rVV10 single point on a slab in our DFT code, with a search for lower electronic states, 2 runs (64 to 68 atoms): 121 to 130 s each on 16 vCPUs (AMD EPYC).", "optB88-vdW single point on a slab in our DFT code, with a search for lower electronic states, 2 runs (64 to 68 atoms): 32 to 60 s each on 16 vCPUs (AMD EPYC).", "RPBE single point on a slab in our DFT code, with a search for lower electronic states, 2 runs (64 to 68 atoms): 24 to 42 s each on 16 vCPUs (AMD EPYC).", "rev-vdW-DF2 force constants of an adsorbate by finite differences in our DFT code (68 atoms): 340 s on 16 vCPUs (AMD EPYC)."]}